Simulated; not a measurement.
{"formula": "BaSi2P2", "space_group": "P4_2mc", "property": "point defect", "of": {"defect": "interstitial H"}, "method": {"name": "HSE06 supercell at one k-point, with the atoms held where r²SCAN left them after a search in PBEsol, and corrected for its size", "program": "VASP 6.6.1, with our DFT code for the band gap and the permittivities, and pydefect 0.10.1 for the correction", "known_error": "Hydrogen's levels were 0.09 eV from measured ones on average in eight semiconductors."}, "notes": ["Charges from +1 to −1 were calculated, in a supercell of 60 atoms whose images lie 10.6 Å apart. There, at one mean-value k-point, away from Γ, VASP relaxed twelve defect structures with PBEsol, and then, with r²SCAN, the best at each charge that the defect held. A relaxation stops, often at its first step in the second functional, once it is predicted to gain under 4 meV more in the first or 8 meV in the second, and that gain is counted. One that runs out of steps may have up to 50 meV left. The size correction (after Kumagai and Oba) uses a static permittivity of 14.7 to 16.7 by axis.", "Only its likeliest places were calculated, so a lower one may have been missed. Only the nearest neighbours are listed, so longer bonds may be left out."], "values": {"host_band_gap_eV": 1.34, "stable_charges": [1, -1], "transition_levels": [{"charges": "+1/-1", "above_valence_band_eV": 0.9, "below_conduction_band_eV": 0.44}]}, "structure": {"cell": {"a": 7.509, "c": 8.347}, "sites": [["Ba", "2a", 0, 0, 0], ["Ba", "2c", 0, 0.5, 0.0302], ["Si", "4e", 0.1671, 0.5, 0.6136], ["Si", "4e", 0.3347, 0.5, 0.3704], ["P", "8f", 0.2382, 0.257, 0.7578]], "relaxed_in": "r²SCAN", "starting_structure": "a guess, made by putting other elements into another crystal's structure, and relaxing or resizing it with learned potentials"}, "ground_state": {"method": "r²SCAN", "program": "our DFT code", "energy_above_hull_meV_per_atom": 0, "magnetic_order": "none"}, "notes_on_the_results": {"notes": ["VASP then ran HSE06 on three of the defect's structures and on the perfect cell, with the atoms held. Those are the states that were stable in r²SCAN or might become so, and the hybrid hasn't tested any other charge. The valence-band top is the perfect cell's highest level, moved by r²SCAN's step from its k-point to the true top, and the gap of 1.3 eV is HSE06's by our DFT code.", "As the Fermi level rises through the gap, the defect's charge goes from +1 to −1. (+1/−1) lies 0.90 eV above the valence-band top and 0.44 eV below the conduction-band bottom. It takes more than one electron at once (negative U), and there the charge 0 lies 0.40 eV higher by a hydrogen-like estimate.", "Counting from the valence-band top, the study from r²SCAN's energies, in the same gap, has (+1/−1) at 0.86 eV.", "At a charge of +1, it has 1 P at 1.42 Å. At a charge of −1, it has 1 Si at 1.61 Å.", "The remaining notes are on the crystal's structure and ground state.", "At its size, the gap in r²SCAN is typically 20 to 40% too narrow, by our tests, and can be under half the real one."]}, "run_times": {"this_property": ["Our DFT code, r²SCAN single point (20 atoms, 3×3×3 k-mesh): 17 s on 4 vCPUs (Intel Xeon).", "Our DFT code, HSE06 single point with band energies (20 atoms, 32 k-points, bands at 2 k-points): 4.5 min on 16 vCPUs (Intel Xeon).", "Our DFT code, r²SCAN single point with band energies (20 atoms, 54 k-points, bands at 4 k-points): 25 s on 4 vCPUs (Intel Xeon).", "Our DFT code, r²SCAN DFPT Γ-point phonons, permittivity and Born charges with their ground state (20 atoms, 48 k-points, further k-points of its own for the field's response): 1.7 min on 16 vCPUs (AMD EPYC).", "pydefect, finite-size charge corrections, 14 runs: 1 to 4 s each on 4 vCPUs, summing to 32 s.", "Its runs, timed or not, include those on the perfect crystal, and the semilocal search for the defect's structures."]}}